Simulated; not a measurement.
{"formula": "Mg5(BO3)3F", "space_group": "Pnma", "property": "point defect", "of": {"defect": "interstitial H"}, "method": {"name": "HSE06 supercell at one k-point, with the atoms held where r²SCAN left them after a search in PBEsol, and corrected for its size", "program": "VASP 6.6.1, with our DFT code for the band gap and the permittivities, and pydefect 0.10.1 for the correction", "known_error": "Hydrogen's levels were 0.09 eV from measured ones on average in eight semiconductors, though in wide gaps it came out deep where a shallow state is also seen."}, "notes": ["Charges from +1 to −1 were calculated, in a supercell of 144 atoms whose images lie 9.1 Å apart. There, at one mean-value k-point, away from Γ, VASP relaxed eleven defect structures with PBEsol, and then, with r²SCAN, the best at each charge that the defect held. A relaxation stops, often at its first step in the second functional, once it is predicted to gain under 4 meV more in the first or 8 meV in the second, and that gain is counted. One that runs out of steps may have up to 50 meV left. The size correction (after Kumagai and Oba) uses a static permittivity of 6.5 to 7.2 by axis.", "Only its likeliest places were calculated, so a lower one may have been missed. Only the nearest neighbours are listed, so longer bonds may be left out.", "The remaining notes are on the crystal's structure and ground state.", "The gap in r²SCAN is typically 20 to 30% too narrow, by our tests."], "caution": "Some of these results are doubtful; see the notes after them.", "values": {"host_band_gap_eV": 7.27, "stable_charges": [1, -1], "transition_levels": [{"charges": "+1/-1", "above_valence_band_eV": 4.16, "below_conduction_band_eV": 3.11}]}, "structure": {"cell": {"a": 10.046, "b": 14.822, "c": 4.528}, "sites": [["Mg", "4c", 0.0808, 0.25, 0.0027], ["Mg", "8d", 0.1312, 0.0571, 0.4996], ["Mg", "8d", 0.1515, 0.6487, 0.4891], ["B", "4c", 0.2223, 0.25, 0.4538], ["B", "8d", 0.0743, 0.576, 0.0354], ["O", "4c", 0.2537, 0.25, 0.7486], ["O", "8d", 0.0079, 0.1352, 0.8112], ["O", "8d", 0.0542, 0.5546, 0.7431], ["O", "8d", 0.1845, 0.5455, 0.194], ["O", "8d", 0.2007, 0.171, 0.2975], ["F", "4c", 0.4427, 0.25, 0.1849]], "relaxed_in": "r²SCAN", "starting_structure": "a calculated one from the Materials Project"}, "ground_state": {"method": "r²SCAN", "program": "our DFT code", "energy_above_hull_meV_per_atom": 0, "magnetic_order": "none"}, "notes_on_the_results": {"notes": ["VASP then ran HSE06 on three of the defect's structures and on the perfect cell, with the atoms held. Those are the states that were stable in r²SCAN or might become so, and the hybrid hasn't tested any other charge. The valence-band top is the perfect cell's highest level, moved by r²SCAN's step from its k-point to the true top, and the gap of 7.3 eV is HSE06's by our DFT code.", "As the Fermi level rises through the gap, the defect's charge goes from +1 to −1. (+1/−1) lies 4.16 eV above the valence-band top and 3.11 eV below the conduction-band bottom. It takes more than one electron at once (negative U), and there the charge 0 lies 1.21 eV higher.", "Counting from the valence-band top, the study from r²SCAN's energies, in the same gap, has (+1/−1) at 4.11 eV.", "At a charge of +1, it has 1 O at 0.99 Å. At a charge of −1, it has 1 B at 1.22 Å and 1 Mg at 1.90 Å.", "HSE06 often makes so wide a gap too narrow, by a few tenths of an eV or, in the widest, by over 2 eV, so levels may lie further from one edge or both than is given, and one just inside the true gap may be missed."]}, "run_times": {"this_property": ["Our DFT code, r²SCAN single point (72 atoms, 16 k-points): 11 s on 16 vCPUs (AMD EPYC).", "Our DFT code, HSE06 single point with band energies (72 atoms, 8 k-points, bands at 1 k-point): 3.1 min on 32 vCPUs (AMD EPYC).", "Our DFT code, r²SCAN single point with band energies (72 atoms, 32 k-points, bands at 4 k-points): 20 s on 16 vCPUs (AMD EPYC).", "Our DFT code, r²SCAN DFPT Γ-point phonons, permittivity and Born charges with their ground state (72 atoms, 16 k-points, further k-points of its own for the field's response): 5.1 min on 16 vCPUs (AMD EPYC).", "pydefect, finite-size charge corrections, 13 runs: 2 to 4 s each on 4 vCPUs (AMD EPYC), summing to 37 s.", "Its runs, timed or not, include those on the perfect crystal, and the semilocal search for the defect's structures."]}}